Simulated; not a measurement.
{"formula": "SrScGe", "space_group": "P4/nmm", "property": "magnetic ground state among collinear orders", "method": {"name": "r²SCAN", "program": "dft", "known_error": "On metals with no moment on V to Ni or in an f shell in our tests, it told rightly whether a magnet has a net moment or is an antiferromagnet in 4 of 7, gave moments to 7 of 18 that have no magnetic order, and made weak magnets' moments several times too large. Its competing phases and elements may have used any of our builds. Put on one zero, their energies agreed within 0.13 meV per atom in nine of ten, but about one magnetic run in fifty ended in another state."}, "notes": ["The moments are spins alone, and a site's is that within a sphere whose radius is about 0.4 of its atom's shortest bond.", "The polarisation is averaged over about 0.1 eV.", "r²SCAN can give a metal moments that are too large, or that the real one lacks, and can choose the wrong order."], "caution": "Some of these results are doubtful; see the notes after them.", "structure": {"origin_choice": 2, "cell": {"a": 4.543, "c": 7.994}, "sites": [["Sr", "2c", 0.25, 0.25, 0.3512], ["Sc", "2a", 0.75, 0.25, 0], ["Ge", "2c", 0.25, 0.25, 0.7811]], "relaxed_in": "r²SCAN", "starting_structure": "a calculated one from the Alexandria database"}, "values": {"magnetic_order": "ferromagnetic", "kind_of_order_is_decided_in_this_method": false, "net_moment_μB_per_formula_unit": 1.0, "magnetisation_T": 0.14, "site_moments_μB": {"Sr": 0.08, "Sc": 0.47, "Ge": -0.05}, "spin_polarisation_at_fermi_level_percent": 98, "list_of_orders": [{"order": "parallel spins", "energy_meV_per_magnetic_atom": 0}, {"order": "spins opposed in none of the Sc–Sc pairs at 3.21 Å and all at 7.99 Å", "energy_meV_per_magnetic_atom": 0.2}, {"order": "spins opposed in 1/4 of the Sc–Sc pairs at 3.21 Å and none at 7.99 Å (0.3 μB on Sc)", "energy_meV_per_magnetic_atom": 83}, {"order": "spins opposed in half of the Sc–Sc pairs at 3.21 Å and all at 7.99 Å (0.3 μB on Sc)", "energy_meV_per_magnetic_atom": 84}]}, "ground_state": {"method": "r²SCAN", "program": "dft", "energy_above_hull_meV_per_atom": 36}, "notes_on_the_results": {"notes": ["By their coarse meshes of k-points, the list's energies can be several meV off.", "The magnetic order is undecided, since the lowest states are too close to rank with confidence. One of them has opposed spins and no net moment, and the values are for another.", "This is the lowest state found from ten collinear starts. The list's distances and energies, per Sc, are from rougher runs with fewer k-points, on the structure relaxed from parallel spins. With the full k-points, and relaxed only where that promised a gain, the best other state lies 0.3 meV per Sc higher. The list leaves out further states, from +88 up.", "The minority spin has a gap of 0.64 eV, with the Fermi level within 0.05 eV of its upper edge."]}}